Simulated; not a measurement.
{"formula": "Cu6FeSnS8", "space_group": "F-43m", "property": "magnetic moments under pressure", "method": {"name": "r²SCAN, from cells of slightly less and more volume with the shape and atoms relaxed, at 0 K", "program": "dft", "known_error": "In our tests of r²SCAN on three strongly magnetic metals, the net moment's fall with pressure was within 12% of the measured one in two of them, but three times too small in YFe₂, and in 29 crystals whose d ln m/d ln V was 1 or more, another meta-GGA found no magnetic order in half, and typically differed by a factor of two in the rest."}, "notes": ["The values leave out spin–orbit coupling.", "The remaining notes are on the crystal's structure and ground state.", "Without a U, r²SCAN can turn an insulating sulfide or selenide with moments into a metal, as r²SCAN did GaV₄S₈ in our tests, though most such metals had no gap in HSE06 either.", "r²SCAN can give a metal moments that are too large, or that the real one lacks, and can choose the wrong order."], "structure": {"cell": {"a": 10.567}, "sites": [["Cu", "24f", 0.2439, 0, 0], ["Fe", "4c", 0.25, 0.25, 0.25], ["Sn", "4d", 0.75, 0.75, 0.75], ["S", "16e", 0.1263, 0.1263, 0.1263], ["S", "16e", 0.6182, 0.6182, 0.6182]], "relaxed_in": "r²SCAN", "starting_structure": "a calculated one, made by putting other elements into a structure from the Materials Project or the Crystallography Open Database and relaxing it with the learned potential PET-OMat"}, "values": {"log_moment_slope_with_log_volume": 1.09, "hydrostatic_bulk_modulus_GPa": 82.6}, "ground_state": {"method": "r²SCAN", "program": "dft", "energy_above_hull_meV_per_atom": 12, "magnetic_order": "ferromagnetic"}, "notes_on_the_results": {"notes": ["With 2% less and more volume (steps of 0.02 in ln V), and the shape and atoms relaxed, in the same magnetic order, the pressure changes by +1.73 and −1.58 GPa, which is a bulk modulus of 82.6 GPa.", "The integral of the spin density's size, which is 0.34 μB per atom, changes by −2.30% when squeezed and by +2.05% when stretched, so d ln m/d ln V is 1.09. The net moment changes by +0.050 and −0.040 μB per formula unit."]}, "run_times": {"this_property": ["r²SCAN relaxation in a fixed cell, 3 runs (16 atoms, 7×7×7 k-mesh, spin-polarised, 3 steps): 25 to 33 s each on 16 vCPUs (AMD EPYC), summing to 89 s."]}}